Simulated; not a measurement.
{"property": "adsorption energy beyond DFT", "adsorbate": "Cl", "adsorbate_name": "chlorine atom", "adsorbate_formula": "Cl", "surface": "TiN(111), with a full layer of O in the places of the next N, and H on one O in three", "series": ["Adsorption of single atoms on TiN(111), with a full layer of O in the places of the next N, and H on one O in three, changing the element", "Adsorption of Cl on the metals, nitrides and oxides that meet in selective deposition, changing the surface", "Adsorption of Cl on TiN(111), changing how the surface is ended"], "definition": "The energy of the slab with one adsorbate, less those of the relaxed clean slab and the free adsorbate, so that a negative one means binding. It has no zero-point, thermal or spin–orbit term.", "slab": "The slab was cut from the bulk crystal, with 7 atomic layers, of which 4 are Ti. The lowest 3 are held at the bulk's places. A held layer of O covers its back. Its cell has 48 Ti, 36 N, 24 O and 4 H, and one adsorbate on one side, which is 1.08 per nm².", "structures": "A value beyond DFT is from single points on r²SCAN+rVV10's lattice and structures, and not at its own minimum. The structure with the adsorbate is the lowest found in which it stays whole, from poses that learned potentials proposed. It is bonded to 1 Ti of the surface. Within the slab 3 Ti–N bonds opened.", "methods": {"RPA": "Exact exchange and the RPA's correlation on PBEsol's orbitals, with PAW, cutoffs of 570 eV for the orbitals and 200 eV for the response, and the DFT code's own corrections for that cutoff and for the mesh. It takes the whole slab, without spin, in a cell 26 Å high, with a shifted 2×2 mesh, and the free adsorbate in a box, spin-polarised, with 1 unpaired electron. The slab has Fermi–Dirac smearing of 0.1 eV.", "the functionals": "Plane-wave PAW DFT, with a dipole correction and Gaussian smearing of 0.2 eV, extrapolated to none. r²SCAN+rVV10 relaxed the slabs at a cutoff of 570 eV with a shifted 2×2 mesh, and their energies are single points with a shifted 3×3 mesh. rev-vdW-DF2, vdW-DF2 and RPBE each relaxed the lowest structure and its references again, with no search of its own (so a looser form may be lower in it) and with the slab scaled to its own lattice, at 510 eV (570 for vdW-DF2). The free adsorbate is in a box, at Γ with 0.01 eV of smearing. The DFT code's cutoffs are the middle of a smooth edge, and its single points have its search for lower electronic states. The slab's runs have no spin, and that with the adsorbate was tested for a magnetic state."}, "known_errors": {"beyond DFT": "This sort of face and adsorbate is unchecked against measurements. In tests of convergence alone, a finer mesh or a higher response cutoff moved the RPA by 0.01 eV (1%) on average.", "the functionals": "This sort of face wasn't checked against measurements. On others r²SCAN+rVV10 mostly bound small adsorbates too strongly, with mean errors of 23% for atoms, radicals and CO on bare metals, 31% for other molecules there and 41% on bare conducting compounds. Against the RPA on its own structures, on Cu, Ru, Mo and TiN, r²SCAN+rVV10 bound molecules more strongly by 0.42 eV on average (44%, in 38 cases), and atoms and radicals by 0.45 eV (12%, in 17). rev-vdW-DF2 did so by 21% and 13%. In 70 random cases, two searches that were at least as thorough as this one differed by over 0.05 eV in five (by up to 1.2 eV, or about 50%), and in a sixth only one of them found a minimum with the molecule whole. So a lower structure is missed in a few per cent or more. In 25 cases, 1.3 to 2 times the area moved the energy by 0.02 eV on average (1%), and 0.19 at most. On ten metallic faces two more held layers moved CO's and O's energies by 0.06 eV on average (2%), and by 0.13 at most."}, "notes": ["The full, ordered layer is an idealised ending."], "adsorption_energy_eV": {"RPA": -2.16, "r²SCAN+rVV10": -2.82, "rev-vdW-DF2": -2.69, "vdW-DF2": -3.22, "RPBE": -2.74}, "agreement": "All the methods agree on the sign.", "structure": {"about": "In Å, from the slab's nearest atom, with z along the outward normal.", "cell_ang": [[10.347, 0.0, 0.0], [-5.174, 8.961, 0.0], [0.0, 0.0, 27.0]], "adsorbate": ["Cl -0.02 0.00 2.22"], "nearest_atoms_of_the_slab": ["Ti 0.00 0.00 0.00", "H 2.54 -0.01 0.35", "O -0.83 1.48 -0.58", "O -0.83 -1.48 -0.58", "O 1.93 0.00 -0.41", "H -3.47 -0.01 0.37", "O -3.41 0.00 -0.59", "O 1.79 2.98 -0.70", "O 1.79 -2.98 -0.70", "H -0.79 4.46 0.36", "N 0.94 1.50 -2.93", "N -1.73 0.00 -2.94", "N 0.94 -1.51 -2.93"]}, "run_times": ["the RPA on PBEsol's orbitals, in the DFT code, 2 runs (112 to 113 atoms): 184 to 199 s each on one H200.", "the RPA on PBEsol's orbitals, for the free adsorbate, in the DFT code (1 atoms): 16 s on one H200."]}